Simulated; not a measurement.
{"step": "Al(CH3CH(CH2)CH3)2* + RuCl2(CO)3* → Al(CH3CH(CH2)CH3)2Cl* + RuCl(CO)3*", "abbreviations": {"CH3CH(CH2)CH3": "isobutyl, C4H9"}, "face": "RuAl(100)", "about": "Part of a network of reactions for the thermal atomic layer deposition of RuAl on itself. The slab was cut from the crystal at rev-vdW-DF2's lattice (a = 2.993 Å), and is 8.8 Å thick, with its lowest 57% of atoms held and Al outermost. In rev-vdW-DF2 it had the lowest surface energy of 8 endings of 5 low-index faces that aren't polar, each in its smallest cell, at chemical potentials midway between those of the film's equilibria with its two neighbouring solids. In rev-vdW-DF2's tests of this slab with Cl, CO and an adatom, a finer k-mesh than the energies' moved an energy of adsorption by up to 0.02 eV (0.9%), a wider cell (where the site was the same) by 0.02 eV (0.9%), and more held layers by 0.02 eV (1.2%), where the percentages are of those energies' mean size.", "method": "Plane-wave PAW DFT in our DFT code. rev-vdW-DF2 made the structures and vibrations, from starts that learned potentials proposed, and r²SCAN+rVV10, optB88-vdW and RPBE are single points on those structures. optB88-vdW is close kin to rev-vdW-DF2, so their agreement shows little, and RPBE has no dispersion, so it binds large fragments too weakly. A star marks what is adsorbed. Each fragment is alone in its cell on a clean face, where a film that grows is crowded and rough. Energies are electronic, with no zero-point energy unless they say so. The slab is Al72Ru54, with its lowest 72 atoms held, in a cell of 1.61 nm² by 27.5 Å, with a dipole correction. Its k-mesh is 2×2 shifted for structures and 3×3 for energies, which are extrapolated from a Gaussian smearing of 0.2 eV. Each energy had a search for lower electronic states. rev-vdW-DF2's also tested for a magnet, and the other methods have spin only where it found one. Wavenumbers are with the slab held still, so by the reduced mass the stretch of a bond to one of its atoms is too low, by up to about half where that atom is much the lighter. Reactants and products are each at their lowest found, and apart, from runs that aren't among those timed here. For a metal complex that any cycle doses, a whole silane, H2, O2, O3 and N2O, that is only among the forms in which it lands from the gas. Atoms count as bonded within 1.22 times the sum of their covalent radii plus 0.1 Å, and hollows of different stacking aren't told apart.", "search": "The learned potential PET-MAD began 18 scans and 40 guesses with the bonds half made, and refined the lowest, which it also tried at 24 other places. Another learned potential climbed from 32 copies of the lowest tops. DFT tried 2 of the lowest paths, and a lower one may exist. Moves between sites and conformers are taken to be faster than the step. One calculator jumped between all these structures, which is the likely cause of any warning on its trajectory's energy.", "known_errors": ["Against 15 barriers of small molecules on Ru, Rh, Ir and NiAl, derived from measurements (three are those of functionals that match molecular beams, one of them RPBE), the mean absolute error was 0.41 eV (46% of the mean size) in rev-vdW-DF2, 0.50 (55%) in r²SCAN+rVV10, 0.35 (39%) in optB88-vdW and 0.16 (18%) in RPBE. On average rev-vdW-DF2 put the 7 from the gas 0.56 eV (77%) too low, the 5 splittings on the surface 0.29 eV (31%) too low and the 3 recombinations 0.28 eV (22%) too high. In rev-vdW-DF2, 29 differences between them of over 0.2 eV (0.87 on average) were 58% off, and 86% had the right sign. So rev-vdW-DF2 missed our pass mark (0.2 eV and 25%, with differences under 50% off and 85% right in sign). RPBE met it. Trends between faces are barely tested. No measured case had a halogen, a precursor or a large ligand, or was on Mo or a silicide.", "In all 26 whole reactions that were checked against tabulated enthalpies (of metal halides, carbonyls and RuO₄), all four methods put the way from the gaseous precursor to the film too far uphill, by a mean 1.6 to 1.9 eV a molecule (47% to 57% of the mean size). Their spread doesn't show this error, and how it's shared among the steps is unknown.", "A random 162 steps were searched again on PET-MAD alone, about three times as hard and from another seed. In rev-vdW-DF2 its top was over 0.1 eV lower (about 14% of a typical barrier) in 24, and that much higher in 11. Only 10 of the lower ones were converged saddles that lead to the products, and those were at most 0.5 eV lower.", "As a test of the program alone, VASP made r²SCAN+rVV10 single points on the same structures for 1099 steps of smaller fragments without spin. Its barriers differed from our DFT code's by a mean 0.004 eV (0.6% of their mean size), and by at most 0.03."], "outcome": "The top is a saddle that was converged on DFT's forces, with a negative curvature along its mode. DFT relaxations from its two sides gave the structures before and after it. Those could stop at 0.05 eV/Å, so either may be a shelf and no true minimum.", "top_above_the_reactants_eV": {"r²SCAN+rVV10": 0.78, "RPBE": 0.78}, "reaction_energy_eV": {"rev-vdW-DF2": -1.24, "r²SCAN+rVV10": -1.31, "optB88-vdW": -1.11, "RPBE": -0.8, "range": "0.51 eV, 46% of their mean size (0.20 eV without RPBE)", "signs": "agree"}, "rates": {"about": "By transition-state theory, at kT/h over the highest in free energy of the top and the two sides, with no tunnelling, diffusion or count of equivalent paths. Where two fragments meet, a constant is per site, and is to be multiplied by both coverages. The adsorbate's atoms vibrate harmonically on a rigid slab, with imaginary modes and those under 50 cm⁻¹ raised to that, which understates the entropy of what is loosely bound.", "°C": [200, 300, 400], "forward": {"rev-vdW-DF2_zero_point_change_to_the_top_eV": -0.04, "rev-vdW-DF2_prefactor_over_the_top_at_300_°C_per_s": "5.1e+12", "log10_rate_constant_per_s": {"rev-vdW-DF2": [6.8, 7.9, 8.6], "r²SCAN+rVV10": [4.8, 6.2, 7.2], "optB88-vdW": [6.9, 7.9, 8.7], "RPBE": [4.8, 6.2, 7.2], "range": [2.1, 1.7, 1.5], "range_without_RPBE": [2.1, 1.7, 1.5]}}, "backward": {"rev-vdW-DF2_zero_point_change_to_the_top_eV": -0.01, "rev-vdW-DF2_prefactor_over_the_top_at_300_°C_per_s": "1.1e+14", "log10_rate_constant_per_s": {"rev-vdW-DF2": [-5.4, -1.9, 0.5], "r²SCAN+rVV10": [-8.1, -4.2, -1.4], "optB88-vdW": [-3.9, -0.7, 1.5], "RPBE": [-2.7, 0.3, 2.4], "range": [5.4, 4.5, 3.8], "range_without_RPBE": [4.2, 3.5, 2.9]}}}, "in_rev-vdW-DF2": {"apart": {"Al(CH3CH(CH2)CH3)2*": "Al to 4 Al and 1 Ru; C to 1 Al", "RuCl2(CO)3*": "Ru to 1 Al; O to 1 Al; Cl to 1 Al (×2)", "Al(CH3CH(CH2)CH3)2Cl*": "Al to 4 Al and 1 Ru; C to 1 Al; Cl to 1 Al", "RuCl(CO)3*": "Ru to 3 Al and 1 Ru; C to 4 Al and 1 Ru; O to 2 Al; Cl to 1 Al"}, "along_the_path": {"before": {"eV_against_the_top_on_the_structures_mesh": -0.26, "parting_Ru28–Cl36_Å": 2.47, "forming_Al1–Cl36_Å": 4.65, "bonded": "Al to 4 Al and 1 Ru; C to 1 Al (×3); Ru to 4 Al; Cl to 1 Al (×2)"}, "top": {"eV_against_the_top_on_the_structures_mesh": 0.0, "parting_Ru28–Cl36_Å": 3.01, "forming_Al1–Cl36_Å": 4.16, "bonded": "Al to 4 Al and 1 Ru; C to 1 Al (×3); Ru to 4 Al; Cl to 1 Al (×2)"}, "after": {"eV_against_the_top_on_the_structures_mesh": -1.6, "parting_Ru28–Cl36_Å": 4.31, "forming_Al1–Cl36_Å": 2.31, "bonded": "Al to 4 Al and 1 Ru; C to 1 Al (×3); Ru to 4 Al; Cl to 1 Al (×2)"}}, "at_the_top": {"bonds_to_the_slab_Å": {"Al1–Ru(s)": [2.51], "Al1–Al(s)": [2.57, 2.81, 2.84, 2.97], "C15–Al(s)": [2.29], "Ru28–Al(s)": [2.88, 2.88, 2.91, 2.98], "C29–Al(s)": [2.14], "C33–Al(s)": [2.17], "Cl35–Al(s)": [2.29], "Cl36–Al(s)": [2.32]}, "own_bonds_Å": {"Al1–C2": 1.98, "C2–C5": 1.54, "C5–C7": 1.53, "C5–C11": 1.53, "Al1–C15": 2.15, "C15–C18": 1.54, "C18–C20": 1.53, "C18–C24": 1.53, "Ru28–C29": 2.03, "C29–O30": 1.19, "Ru28–C31": 1.88, "C31–O32": 1.15, "Ru28–C33": 2.01, "C33–O34": 1.18, "Ru28–Cl35": 2.51}, "bader_charge_e": -2.22, "bader_charges_e": {"Al1": 1.92, "C2": -0.69, "C5": 0.09, "C7": 0.01, "C11": 0.03, "C15": -0.85, "C18": 0.08, "C20": 0.01, "C24": 0.02, "Ru28": 0.41, "C29": 0.42, "O30": -1.1, "C31": 0.98, "O32": -1.11, "C33": 0.43, "O34": -1.1, "Cl35": -0.72, "Cl36": -0.79}, "work_function_eV": {"clean": 3.39, "with_it": 4.24}, "d_band_centre_of_the_bonded_atoms_when_clean_eV": -1.23, "largest_move_of_a_slab_atom_Å": 0.42, "wavenumbers_cm-1": "128i 35 38 44 46 50 56 58 59 66 68 71 80 85 90 94 111 129 135 158 179 186 190 195 201 216 232 233 238 245 269 281 291 335 348 356 365 378 382 398 398 404 416 424 475 487 512 529 541 626 630 797 803 887 897 921 924 940 941 965 984 1045 1049 1140 1143 1156 1159 1177 1184 1264 1285 1295 1298 1343 1347 1354 1360 1370 1371 1412 1424 1432 1435 1444 1444 1447 1449 1730 1777 1996 2750 2830 2847 2853 2863 2872 2914 2927 2934 2936 2948 2972 2987 2997 2999 3002 3005 3008", "structure_Å": "Al1 0.00 0.00 1.68; C2 -1.31 0.00 3.17; H3 -1.30 -1.00 3.63; H4 -2.33 0.09 2.73; C5 -1.16 1.09 4.25; H6 -0.16 0.98 4.73; C7 -1.23 2.50 3.65; H8 -1.12 3.28 4.41; H9 -0.44 2.66 2.89; H10 -2.20 2.65 3.14; C11 -2.22 0.92 5.34; H12 -2.13 -0.07 5.82; H13 -3.23 1.00 4.91; H14 -2.12 1.69 6.13; C15 1.99 0.09 2.47; H16 2.78 0.81 2.18; H17 1.50 0.67 3.28; C18 2.67 -1.14 3.10; H19 3.16 -1.72 2.28; C20 1.66 -2.09 3.75; H21 1.12 -1.59 4.57; H22 2.17 -2.98 4.17; H23 0.91 -2.45 3.03; C24 3.77 -0.74 4.08; H25 3.35 -0.16 4.92; H26 4.53 -0.11 3.59; H27 4.29 -1.62 4.49; Ru28 -4.51 -4.17 2.13; C29 -4.54 -2.15 2.30; O30 -4.65 -1.32 3.14; C31 -4.27 -4.14 3.99; O32 -4.16 -4.10 5.14; C33 -4.27 -6.16 2.32; O34 -4.10 -7.00 3.14; Cl35 -7.01 -4.25 2.37; Cl36 -1.53 -3.82 2.28; Ru(s) -0.20 0.04 -0.82; Al(s) -0.22 2.31 0.04; Al(s) 2.08 0.05 0.18; Al(s) -2.46 0.01 0.02; Al(s) -0.26 -2.26 0.03; Al(s) -4.44 -6.28 0.17; Al(s) -4.45 -2.08 0.16; Al(s) -6.61 -4.18 0.11; Al(s) -2.31 -4.18 0.12"}}, "notes": ["Whatever has over nine atoms other than H is in a wider cell than the rest. Each energy is taken against its own cell's clean slab."], "run_times": ["a search for a fragment's poses with the learned potential PET-MAD (153 atoms): 1,683 s on 16 vCPUs (Intel Xeon).", "a search for a step's saddles with the learned potential PET-MAD (162 atoms): 5,308 s on 16 vCPUs (AMD EPYC).", "rev-vdW-DF2 search for a saddle and its ends in our DFT code, with the learned potential PET-MAD choosing the steps, 2 runs (162 atoms): 1,030 to 2,429 s each on 16 vCPUs (AMD EPYC, Intel Xeon).", "rev-vdW-DF2 relaxation of a slab in our DFT code (126 atoms): 84 s on 16 vCPUs (AMD EPYC).", "rev-vdW-DF2 single point on a slab in our DFT code, with a search for lower electronic states, 3 runs (126 to 162 atoms): 52 to 678 s each on 16 vCPUs (AMD EPYC).", "r²SCAN+rVV10 single point on a slab in our DFT code, with a search for lower electronic states, 2 runs (126 to 162 atoms): 277 to 325 s each on 16 vCPUs (AMD EPYC).", "optB88-vdW single point on a slab in our DFT code, with a search for lower electronic states, 2 runs (126 to 162 atoms): 91 to 110 s each on 16 vCPUs (AMD EPYC).", "RPBE single point on a slab in our DFT code, with a search for lower electronic states, 2 runs (126 to 162 atoms): 63 to 120 s each on 16 vCPUs (AMD EPYC).", "searches for saddles and their ends with a learned potential, and not DFT (162 atoms): 40 s on one shared H100.", "rev-vdW-DF2 force constants of an adsorbate by finite differences in our DFT code, 6 runs (162 atoms): 1,141 to 3,233 s each on 16 vCPUs (AMD EPYC, Intel Xeon)."]}